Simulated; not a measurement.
{"formula": "Y2RuGe", "space_group": "Amm2", "property": "electric field gradients and quadrupole couplings", "method": {"name": "r²SCAN", "program": "dft", "known_error": "In our tests on 74 crystals, 83 quadrupole couplings of various elements lay typically 10% from the measured ones, and within 25% four times in five, though small ones can be far off."}, "notes": ["The gradients are for atoms at rest. Vzz is the tensor's principal value of largest size. A coupling is the size of eQVzz/h, for the isotope's tabulated quadrupole moment Q (Stone, IAEA, INDC(NDS)-0833, 2021). A site's number counts its element's sites in the structure's order."], "caution": "Some of these results are doubtful; see the notes after them.", "values": {"sites": {"Y1": {"Vzz_1e21_V_per_m2": -2.59, "asymmetry": 0.91}, "Y2": {"Vzz_1e21_V_per_m2": -5.81, "asymmetry": 0.01}, "Ru": {"Vzz_1e21_V_per_m2": -7.71, "asymmetry": 0.64, "isotope": "101Ru", "quadrupole_coupling_size_MHz": 85.8, "highest_NQR_line_MHz": 24.1}, "Ge": {"Vzz_1e21_V_per_m2": 1.24, "asymmetry": 0.81, "Vzz_axis": "along a", "isotope": "73Ge", "quadrupole_coupling_size_MHz": 5.89, "highest_NQR_line_MHz": 0.928}}}, "structure": {"cell": {"a": 3.804, "b": 4.265, "c": 10.936}, "sites": [["Y", "2a", 0, 0, 0], ["Y", "2b", 0.5, 0, 0.2819], ["Ru", "2a", 0, 0, 0.7314], ["Ge", "2b", 0.5, 0, 0.579]], "relaxed_in": "r²SCAN", "starting_structure": "a calculated one from the Alexandria database"}, "ground_state": {"method": "r²SCAN", "program": "dft", "energy_above_hull_meV_per_atom": 54, "magnetic_order": "none"}, "notes_on_the_results": {"notes": ["By Löwdin's projections, Ge's p orbital along the axis of Vzz holds 1.01 electrons, and the two across it 1.09 each on average. These counts move charge from anions to cations, so they compare only between sites with like neighbours, and to about 0.03 electron. In our tests an imbalance of under 0.2 electron followed the gradient poorly.", "At Y1, Y2 and Ru, a coarser mesh of k-points may change the gradient by up to a quarter, or by 0.04 × 10²¹ V/m² where it is small.", "Where the asymmetry is near 1, Vzz's sign and axis say little."]}, "run_times": {"this_property": ["r²SCAN single point with electric field gradients, 2 runs (4 atoms): 14 s (4,400 k-points) and 36 s (11,776 k-points) on 16 vCPUs.", "r²SCAN single point (4 atoms, 2,304 k-points): 26 s on 4 vCPUs (AMD EPYC).", "Together these used 15 vCPU-minutes."]}}